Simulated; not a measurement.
{"formula": "AgZnAlF6", "space_group": "P-31c", "property": "dielectric response", "method": {"name": "r²SCAN perturbation theory, at 0 K", "program": "dft", "known_error": "In our tests against measurements, in r²SCAN, electronic permittivities under 5, in transition metals' compounds, were typically 10% off (4 crystals), and static ones under 20 were 4% off (85, mostly measured at room temperature)."}, "notes": ["The indices and the reflectance, at normal incidence, hold well below the gap and above the vibrations, and the polarisability is by Clausius and Mossotti's relation. A single permittivity is a mean over directions, and the single index and the reflectance follow from the mean electronic permittivity. The principal indices are listed lowest first, and the birefringence is their spread.", "Tensors have x along a and y in the plane of a and b, and a Born tensor is that of the atom at its site's listed position, with a row for each direction of the field.", "The listed frequencies are harmonic, at Γ and transverse, with each degenerate set given once. Stability away from Γ wasn't calculated.", "The remaining notes are on the crystal's structure and ground state.", "r²SCAN puts Cu's and Ag's filled d levels too high, so such a compound's gap is typically 1 to 2 eV too narrow, and can close."], "values": {"static_permittivity": 5.93, "electronic_permittivity": 2.22, "ionic_permittivity": 3.71, "refractive_index": 1.49, "principal_refractive_indices": [1.476, 1.495, 1.495], "birefringence": 0.019, "reflectance_below_the_gap": 0.039, "electronic_polarisability_Å3_per_formula_unit": 8.14, "static_permittivity_tensor": [[5.91, 0, 0], [0, 5.91, 0], [0, 0, 5.96]], "electronic_permittivity_tensor": [[2.24, 0, 0], [0, 2.24, 0], [0, 0, 2.18]], "born_charges_e": [{"site": "Ag", "mean": 1.37, "tensor": [[1.3, 0.03, 0], [-0.03, 1.3, 0], [0, 0, 1.51]]}, {"site": "Zn", "mean": 2.19, "tensor": [[2.34, 0, 0], [0, 2.34, 0], [0, 0, 1.89]]}, {"site": "Al", "mean": 2.85, "tensor": [[3.01, 0, 0], [0, 3.01, 0], [0, 0, 2.54]]}, {"site": "F", "mean": -1.07, "tensor": [[-1.15, -0.11, 0.12], [-0.1, -1.07, -0.29], [0.15, -0.26, -0.99]]}], "infrared_active_frequencies_cm-1": [72, 84, 93, 129, 130, 223, 228, 274, 342, 383, 403, 434, 567, 575], "permittivity_that_each_adds": [0.01, 0.87, 0.87, 0.0, 0.05, 0.5, 0.09, 0.32, 0.01, 0.0, 0.1, 0.37, 0.2, 0.32], "other_optical_frequencies_cm-1": [50, 78, 109, 125, 136, 224, 227, 230, 238, 266, 345, 374, 420, 429, 455, 456, 536, 537, 572, 649], "highest_polar_longitudinal_frequency_cm-1": 657}, "structure": {"cell": {"a": 5.159, "c": 10.248}, "sites": [["Ag", "2b", 0, 0, 0], ["Zn", "2c", "1/3", "2/3", 0.25], ["Al", "2d", "2/3", "1/3", 0.25], ["F", "12i", 0.0313, 0.3894, 0.6501]], "relaxed_in": "r²SCAN", "starting_structure": "a calculated one from the Alexandria database"}, "ground_state": {"method": "r²SCAN", "program": "dft", "energy_above_hull_meV_per_atom": 32, "magnetic_order": "none"}, "notes_on_the_results": {"notes": ["Of the 3.71 that the ions add to the mean permittivity, 0.87 comes from the vibration at 93 cm⁻¹ (kinetic energy 65% Ag and 22% F), 0.87 from that at 84 cm⁻¹ (53% F and 41% Ag) and 0.50 from that at 223 cm⁻¹ (73% F and 27% Zn). The polar vibrations' mean frequency, weighted by what each adds and taken over inverse squares, is 122 cm⁻¹.", "The lowest optical vibration's kinetic energy is 56% F, 32% Zn and 12% Al, and the highest one's 57% Al and 40% F.", "The structure's symmetry forbids piezoelectricity."]}, "run_times": {"this_property": ["r²SCAN DFPT Γ-point phonons, permittivity and Born charges with their ground state (18 atoms, 48 k-points, further k-points of its own for the field's response): 45 s on 16 vCPUs (AMD EPYC)."]}}